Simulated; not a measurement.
{"formula": "PdSe2", "space_group": "Pbca", "property": "the gap in a hybrid that is tuned to an exact condition in this crystal", "method": {"name": "an optimally tuned hybrid, starting from the crystal as relaxed in r²SCAN", "program": "Our DFT code; Quantum ESPRESSO 7.5 and the patched development version 8.0dev_s227 for the tuning; Wannier90 4.0.3", "run_in": "an optimally tuned hybrid with spin–orbit coupling", "in_general": "It is a PBE-based variant of Wing et al.'s hybrid (arXiv:2012.03278). Exact exchange has a share 1/ε∞ at long range. At short range it is tuned until removing an electron from a valence Wannier function costs its level's depth. Elements beyond Ni bring spin–orbit coupling. On 16 simple solids' measured cells, ours missed measured gaps by 0.13 eV on average, 0.4 at worst, allowing for omitted zero-point motion. Quantum ESPRESSO gives the energies, Wannier90 the function, pydefect the images' term and our DFT code the bands. Our own scripts find the share and the function's level and spread, and take spin–orbit coupling and off-mesh edges from a simpler hybrid.", "caveats": ["With r²SCAN's permittivity in place of a hybrid's, this version's gaps lay 0.1 eV under the published method's on average in 16 solids, and 0.3 eV under at most."]}, "notes": ["The crystal as relaxed in r²SCAN was calculated, with no atom moved, in a hybrid based on PBE whose share of exact exchange changes smoothly with the distance between electrons, from one value to another, and is half-way at 1.3 Å. That distance, set by a range parameter of 0.2 per bohr, is held fixed. Quantum ESPRESSO and Wannier90 tuned the share, and our DFT code gave the bands."], "caution": "Some of these results are doubtful; see the notes after them.", "structure": {"cell": {"a": 5.763, "b": 5.905, "c": 8.142}, "sites": [["Pd", "4a", 0, 0, 0], ["Se", "8c", 0.1113, 0.119, 0.4111]], "relaxed_in": "r²SCAN", "starting_structure": "a measured one from the Crystallography Open Database"}, "values": {"band_gap_by_the_optimally_tuned_hybrid_in_eV": 0.92, "excess_of_the_least_direct_gap_over_the_band_gap_by_the_optimally_tuned_hybrid_in_eV": 0.58, "tuned_share_of_exact_exchange_at_short_range_in_%": 22, "spread_of_the_Wannier_function_that_it's_tuned_on_in_Å²": 3.0}, "notes_on_the_results": {"notes": ["At long range the share is 7.7%, the inverse of the electronic permittivity, which by perturbation theory in r²SCAN is 12.9, the mean of the principal values 7.2, 15.8 and 15.8. One share is a rough description of screening that differs so much by direction.", "The share at short range was tuned on a Wannier function of the topmost isolated valence bands (9 per formula unit). Of the functions nearest to Se, which make up 67% of the levels near the valence top, it had the highest mean level in a first trial. Its centre is 0.39 Å from Se, and its spread is 3.00 Å². The functions nearest to Pd make up 33%, and tuning on one of them could move the gap by a few tenths of an eV or more.", "In exact theory, taking an electron out of the highest filled level costs just that level's depth. A solid's bands are too spread out to show whether a hybrid obeys this, so it is asked of the function. In a cell of 48 atoms, with 0.16 eV added for the hole's periodic images, taking the electron out cost 0.05 eV more than the depth at a share of 19%, and 0.02 eV less than the depth at a share of 23%. A straight line through those gives the tuned share, 22.0%. An error of a tenth in the images' term would move that by 0.9 points.", "Band gap in the tuned hybrid, with spin–orbit coupling: 0.92 eV, indirect, from Γ to a point near k = (0.35, 0.44, 0). The least direct gap is 1.50 eV, at a point near k = (0.29, 0, 0). Without the coupling the band gap is the same. The change that the coupling makes was found on a coarser k-mesh. Here k is in the reciprocal axes of the conventional cell."]}, "run_times": {"this_calculation": ["Our DFT code, r²SCAN DFPT permittivity and Born charges with their ground state (12 atoms, 90 k-points, 800-point k-mesh for the field's response in a reduced basis): 3.4 min on 16 vCPUs (AMD EPYC).", "pydefect, image-charge correction: 2 s on 4 vCPUs (AMD EPYC).", "Our DFT code, PBE-based global hybrid single point, 2 runs (12 atoms): 26 s (3×3×3 k-mesh) and 2.4 min (64 k-points) on 16 vCPUs (Intel Xeon).", "Our DFT code, PBE-based global hybrid single point with band energies, 2 runs (12 atoms): 1.9 min (3×3×3 k-mesh, bands at 7 k-points) and 3.8 min (64 k-points, bands at 5 k-points) on 16 vCPUs (Intel Xeon).", "Our DFT code, range-separated hybrid single point, 2 runs (12 atoms): 57 s (3×3×3 k-mesh) and 2.8 min (64 k-points) on 16 vCPUs (Intel Xeon).", "Our DFT code, r²SCAN+SOC single point with band energies (12 atoms, 54 k-points, with a search for the band edges over many further k-points): 6.4 min on 16 vCPUs (AMD EPYC).", "Our DFT code, PBE-based global hybrid+SOC single point with band energies (12 atoms, 3×3×3 k-mesh, bands at 3 k-points): 6.4 min on 32 vCPUs (Intel Xeon)."]}}